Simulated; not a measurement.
{"step": "Rh(CH2CHCH)* → Rh* + CH2CHCH*", "face": "Rh(100)", "about": "Part of a network of reactions for the thermal atomic layer deposition of Rh on itself. The slab was cut from the crystal at rev-vdW-DF2's lattice (a = 3.811 Å), and is 7.6 Å thick, with its lowest 60% of atoms held. In rev-vdW-DF2 its surface energy is 14% above that of the lowest face that was tried, (111). In rev-vdW-DF2's tests of this slab with Cl, CO and an adatom, a finer k-mesh than the energies' moved an energy of adsorption by up to 0.01 eV (0.6%), a wider cell (where the site was the same) by 0.007 eV (0.4%), and more held layers by 0.02 eV (1.1%), where the percentages are of those energies' mean size.", "method": "Plane-wave PAW DFT in our DFT code. rev-vdW-DF2 made the structures and vibrations, from starts that learned potentials proposed, and r²SCAN+rVV10, optB88-vdW and RPBE are single points on those structures. optB88-vdW is close kin to rev-vdW-DF2, so their agreement shows little, and RPBE has no dispersion, so it binds large fragments too weakly. A star marks what is adsorbed. Each fragment is alone in its cell on a clean face, where a film that grows is crowded and rough. Energies are electronic, with no zero-point energy unless they say so. The slab is Rh80, with its lowest 48 atoms held, in a cell of 1.16 nm² by 25 Å, with a dipole correction. Its k-mesh is 2×2 shifted for structures and 3×3 for energies, which are extrapolated from a Gaussian smearing of 0.2 eV. Each energy had a search for lower electronic states. rev-vdW-DF2's also tested for a magnet, and the other methods have spin only where it found one. Wavenumbers are with the slab held still, so by the reduced mass the stretch of a bond to one of its atoms is too low, by up to about half where that atom is much the lighter. Reactants and products are each at their lowest found, and apart, from runs that aren't among those timed here. Atoms count as bonded within 1.22 times the sum of their covalent radii plus 0.1 Å, and hollows of different stacking aren't told apart.", "search": "The learned potential PET-MAD began 32 scans, and refined the lowest, which it also tried at 24 other places. Another learned potential climbed from 32 copies of the lowest tops. DFT tried 3 of the lowest paths, and a lower one may exist. Moves between sites and conformers are taken to be faster than the step. One calculator jumped between all these structures, which is the likely cause of any warning on its trajectory's energy.", "known_errors": ["Against 15 barriers of small molecules on Ru, Rh, Ir and NiAl, derived from measurements (three are those of functionals that match molecular beams, one of them RPBE), the mean absolute error was 0.41 eV (46% of the mean size) in rev-vdW-DF2, 0.50 (55%) in r²SCAN+rVV10, 0.35 (39%) in optB88-vdW and 0.16 (18%) in RPBE. On average rev-vdW-DF2 put the 7 from the gas 0.56 eV (77%) too low, the 5 splittings on the surface 0.29 eV (31%) too low and the 3 recombinations 0.28 eV (22%) too high. In rev-vdW-DF2, 29 differences between them of over 0.2 eV (0.87 on average) were 58% off, and 86% had the right sign. So rev-vdW-DF2 missed our pass mark (0.2 eV and 25%, with differences under 50% off and 85% right in sign). RPBE met it. Trends between faces are barely tested. No measured case had a halogen, a precursor or a large ligand, or was on Mo or a silicide.", "In all 26 whole reactions that were checked against tabulated enthalpies (of metal halides, carbonyls and RuO₄), all four methods put the way from the gaseous precursor to the film too far uphill, by a mean 1.6 to 1.9 eV a molecule (47% to 57% of the mean size). Their spread doesn't show this error, and how it's shared among the steps is unknown.", "A random 162 steps were searched again on PET-MAD alone, about three times as hard and from another seed. In rev-vdW-DF2 its top was over 0.1 eV lower (about 14% of a typical barrier) in 24, and that much higher in 11. Only 10 of the lower ones were converged saddles that lead to the products, and those were at most 0.5 eV lower.", "As a test of the program alone, VASP made r²SCAN+rVV10 single points on the same structures for 1099 steps of smaller fragments without spin. Its barriers differed from our DFT code's by a mean 0.004 eV (0.6% of their mean size), and by at most 0.03."], "outcome": "The top is a saddle that was converged on DFT's forces, with a negative curvature along its mode. DFT relaxations from its two sides gave the structures before and after it. Those could stop at 0.05 eV/Å, so either may be a shelf and no true minimum.", "top_above_the_reactants_eV": {"rev-vdW-DF2": 0.26, "r²SCAN+rVV10": 0.27, "optB88-vdW": 0.25, "RPBE": 0.4, "range": "0.15 eV, 51% of their mean size (0.02 eV without RPBE)"}, "reaction_energy_eV": {"rev-vdW-DF2": -0.1, "r²SCAN+rVV10": -0.15, "optB88-vdW": -0.07, "RPBE": 0.06, "range": "0.21 eV, of values near zero (0.08 eV without RPBE)", "signs": "differ, but only by RPBE's"}, "rates": {"about": "By transition-state theory, at kT/h over the highest in free energy of the top and the two sides, with no tunnelling, diffusion or count of equivalent paths. Where two fragments meet, a constant is per site, and is to be multiplied by both coverages. The adsorbate's atoms vibrate harmonically on a rigid slab, with imaginary modes and those under 50 cm⁻¹ raised to that, which understates the entropy of what is loosely bound.", "°C": [200, 300, 400], "forward": {"rev-vdW-DF2_zero_point_change_to_the_top_eV": -0.03, "rev-vdW-DF2_prefactor_over_the_top_at_300_°C_per_s": "6.9e+12", "log10_rate_constant_per_s": {"rev-vdW-DF2": [10.4, 10.8, 11.2], "r²SCAN+rVV10": [10.2, 10.7, 11.0], "optB88-vdW": [10.4, 10.9, 11.2], "RPBE": [8.9, 9.6, 10.1], "range": [1.5, 1.3, 1.1], "range_without_RPBE": [0.2, 0.2, 0.2]}}, "backward": {"rev-vdW-DF2_zero_point_change_to_the_top_eV": 0.0, "rev-vdW-DF2_prefactor_over_the_top_at_300_°C_per_s": "8.0e+12", "log10_rate_constant_per_s": {"rev-vdW-DF2": [9.0, 9.7, 10.2], "r²SCAN+rVV10": [8.3, 9.2, 9.7], "optB88-vdW": [9.4, 10.0, 10.5], "RPBE": [9.3, 9.9, 10.4], "range": [1.1, 0.8, 0.8], "range_without_RPBE": [1.1, 0.8, 0.8]}}}, "in_rev-vdW-DF2": {"apart": {"Rh(CH2CHCH)*": "Rh to 4 Rh; C to 2 Rh", "Rh*": "Rh to 4 Rh", "CH2CHCH*": "C to 2 Rh (×2); C to 1 Rh; H to 1 Rh"}, "along_the_path": {"before": {"eV_against_the_top_on_the_structures_mesh": -0.22, "parting_Rh1–C2_Å": 2.03, "bonded": "Rh to 4 Rh; C to 1 Rh (×3)"}, "top": {"eV_against_the_top_on_the_structures_mesh": 0.0, "parting_Rh1–C2_Å": 2.49, "bonded": "Rh to 4 Rh; C to 2 Rh; C to 1 Rh (×2)"}, "after": {"eV_against_the_top_on_the_structures_mesh": -0.2, "parting_Rh1–C2_Å": 3.22, "bonded": "Rh to 4 Rh; C to 2 Rh; C to 1 Rh (×2)"}}, "at_the_top": {"bonds_to_the_slab_Å": {"Rh1–Rh(s)": [2.51, 2.55, 2.56, 2.65], "C2–Rh(s)": [2.01, 2.38], "C4–Rh(s)": [2.25], "C6–Rh(s)": [2.09]}, "own_bonds_Å": {"Rh1–C2": 2.49, "C2–H3": 1.1, "C2–C4": 1.43, "C4–H5": 1.1, "C4–C6": 1.46, "C6–H7": 1.1, "C6–H8": 1.1}, "bader_charge_e": -0.27, "bader_charges_e": {"Rh1": 0.03, "C2": -0.26, "H3": 0.05, "C4": -0.08, "H5": 0.05, "C6": -0.11, "H7": 0.03, "H8": 0.04}, "work_function_eV": {"clean": 5.37, "with_it": 4.75}, "d_band_centre_of_the_bonded_atoms_when_clean_eV": -1.7, "largest_move_of_a_slab_atom_Å": 0.15, "wavenumbers_cm-1": "210i 95 104 115 155 174 317 431 456 499 640 730 831 925 953 1022 1157 1193 1339 1383 2903 2949 2968 3010", "structure_Å": "Rh1 0.00 0.00 1.73; C2 -2.22 -1.14 1.79; H3 -2.10 -2.06 2.39; C4 -3.37 -0.36 2.12; H5 -4.09 -0.85 2.80; C6 -3.49 1.09 2.05; H7 -2.56 1.65 2.25; H8 -4.34 1.51 2.59; Rh(s) -1.25 -1.37 0.04; Rh(s) -1.21 1.45 0.02; Rh(s) 1.44 -1.30 0.05; Rh(s) 1.47 1.42 0.05; Rh(s) -3.93 -1.28 0.15; Rh(s) -3.92 1.42 0.03"}}, "run_times": ["a search for a fragment's poses with the learned potential PET-MAD (88 atoms): 777 s on 16 vCPUs (Intel Xeon).", "a search for a step's saddles with the learned potential PET-MAD (88 atoms): 689 s on 16 vCPUs (Intel Xeon).", "rev-vdW-DF2 search for a saddle and its ends in our DFT code, with the learned potential PET-MAD choosing the steps (88 atoms): 1,839 s on 16 vCPUs (Intel Xeon).", "rev-vdW-DF2 relaxation of a slab in our DFT code (80 atoms): 67 s on 16 vCPUs (Intel Xeon).", "rev-vdW-DF2 single point on a slab in our DFT code, with a search for lower electronic states, 3 runs (80 to 88 atoms): 36 to 877 s each on 16 vCPUs (AMD EPYC, Intel Xeon).", "r²SCAN+rVV10 single point on a slab in our DFT code, with a search for lower electronic states, 2 runs (80 to 88 atoms): 157 to 330 s each on 16 vCPUs (AMD EPYC).", "optB88-vdW single point on a slab in our DFT code, with a search for lower electronic states, 2 runs (80 to 88 atoms): 121 to 129 s each on 16 vCPUs (AMD EPYC, Intel Xeon).", "RPBE single point on a slab in our DFT code, with a search for lower electronic states, 2 runs (80 to 88 atoms): 83 to 153 s each on 16 vCPUs (AMD EPYC, Intel Xeon).", "searches for saddles and their ends with a learned potential, and not DFT (88 atoms): 11 s on one shared H100.", "rev-vdW-DF2 force constants of an adsorbate by finite differences in our DFT code, 2 runs (88 atoms): 691 to 1,608 s each on 16 vCPUs (AMD EPYC, Intel Xeon)."]}